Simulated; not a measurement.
{"formula": "SiC", "crystal": "3C-SiC", "space_group": "F-43m", "property": "how much a point defect lowers the lattice thermal conductivity", "of": {"defect": "Fe on C's site", "site": "4c (0.25, 0.25, 0.25)", "charge": 1, "unpaired_electrons": 1, "guest's_distance_from_that_site_in_r²SCAN_Å": 1.15, "masses_amu": {"Fe": 55.8, "C": 12.0}, "1e20_per_cm3_as_percent_of_the_atoms": 0.1}, "series": ["Defects on C's site in 3C-SiC, at a charge of +1, as scatterers of heat", "Fe on C's site in 3C-SiC, at each charge, as a scatterer of heat", "Fe on C's site in different crystals, at a charge of +1, as a scatterer of heat"], "method": {"programs": "VASP 6.6.1 for the forces, phono3py 4.13 for three-phonon scattering and the Boltzmann equation, FourPhonon 1.3 for four-phonon scattering, and our own scripts for the sum over the three lowest branches, isotope scattering (by Tamura's formula), relaxations, force constants and T-matrix", "steps": ["The defect's spin and starting structure were taken from a separate search of ours in VASP, among several structures. By that search's energies in r²SCAN, set against HSE06's band edges, this is its stable charge for Fermi levels from 1.07 to 1.73 eV above the valence-band top, in a gap of 2.23 eV.", "It was relaxed in r²SCAN in supercells of 64 and 216 sites, and from r²SCAN's structure in HSE06 and in PBEsol in 64, each at that method's own lattice constants, in a uniform background charge, with its spin held. Since one k-point can distort a defect in the small supercell, r²SCAN relaxed it there with 4 symmetric ones, and the force that one alone then leaves was taken out of the other two methods' first relaxations. Its distances and stretching constants are given for the large supercell in r²SCAN, and for the small one in the other two. ", "In each of those, force constants were calculated for the guest and its first neighbours, and for any far-moved or spin-bearing atoms and their neighbours, by moves of ±0.02 Å, with symmetry used for equivalent atoms. In r²SCAN's small supercell that was done for the nearest 20 atoms, out to about the second neighbours, and every method takes the outer ones' part from there. HSE06 and PBEsol take the change from the small supercell to the large one from r²SCAN. Further out, to about 8 Å, the change in the force constants comes from the defect's strain and the pure crystal's third-order constants.", "Each phonon's rate of scattering is the T-matrix's, which holds to all orders for one defect in an endless crystal (after Mingo and others, 2010). It's averaged over the defect's orientations, multiplied by the concentration, and added to the phonon's other rates. A rate that is given for a frequency is a weighted mean over the phonons within about 12% of it, each scaled to it as the fourth power (or within about 20% and as the square, for the pure crystal's). So near a sharp resonance it can be far from the rate at that very frequency. Mass and bonds interfere, so their separate parts don't add up to the whole. A resonance here is a frequency at which one scattering channel's phase shift rises through an odd multiple of π/2, where that channel scatters as strongly as it can. It may be sharp or very broad, and is counted only if the shift goes on by at least 0.1π before it falls back. The shifts are found with the crystal's spectrum smoothed over about 0.2% of its highest frequency, so a resonance that needs a sharper feature of that spectrum, such as a flat band's edge, isn't counted. In 200 tests on coarser grids of frequencies and wavevectors, 96% gave the same result within 3%. In the others the lowest resonance moved by up to 60%, or was found on only one grid.", "The pure crystal was relaxed in each method, at 0 K and with no thermal expansion. HSE06's was relaxed in r²SCAN with the hybrid's change in the forces and stress added, as found in a supercell of 64 atoms.", "Its harmonic force constants come from moving each atom by ±0.02 Å, in r²SCAN in a supercell of 216 atoms. HSE06's and PBEsol's are those, plus the method's own difference from r²SCAN in 64 atoms. Each supercell has one k-point, away from Γ, and a cutoff of 420 eV. The dipoles' long-range part has VASP's Born charges in PBEsol, and the electronic permittivity in r²SCAN from our DFT code. It's multiplied by 1.02 in HSE06 and 0.92 in PBEsol, as fitted to their distant force constants.", "Its third- and fourth-order constants were fitted to the forces in small, randomly shaken supercells, in r²SCAN and in PBEsol. HSE06 has no fit of its own. It takes r²SCAN's, with the third order multiplied by 1.02, the ratio of the two methods' cubic forces in one shaken supercell.", "The conductivity is the lattice's alone, with three-phonon, four-phonon and natural isotope scattering, and is a mean over directions unless one is named. Relaxation times were summed over a mesh of 29,791 wavevectors, except in the three lowest branches, which our own script summed over 6,000 distinct ones that crowd towards Γ. There the three- and four-phonon rates are interpolated, with the three-phonon ones near Γ calculated on meshes two and four times as fine. For longer waves than were calculated, both are taken to fall as the square of the frequency. What the full solution of the Boltzmann equation adds to the relaxation times' result was taken from a mesh of 9,261 wavevectors, and the tunnelling between branches was added."], "known_error": "This method missed our pass mark against measurements at 300 K. For 11 impurities that give few free carriers, r²SCAN's added thermal resistivity is typically off by a factor of 1.6, either way, where the mark was 1.5. The worst three are off by 2.5 to 3, and the conductivity itself typically by 22%. Of 21 pairs of their samples that differ clearly, 15 are in the right order. A twelfth impurity gave no result. It's much worse for dopants that give free carriers. For five in Si, 3C-SiC and GaN, the measured added resistivity is typically four times r²SCAN's, and can be far more, probably because the carriers' own scattering is left out. So these values aren't those of a crystal with that many free carriers. The change in the force constants is cut off beyond the nearest atoms, in every method alike. Against r²SCAN's own forces for a frozen sound wave, on ten dopants, that put the bonds' part of the scattering off by about 10% in the middle of the acoustic band, and by a typical factor of 1.5 (2.7 at worst) at the lowest frequencies tested, either way. Against published calculations of 12 defects, r²SCAN's added resistivity is within 40% for nine. For three shallow dopants it's about two to four times smaller than theirs, which we haven't explained."}, "results": {"r²SCAN": {"mean_conductivity_at_300_K_without_free_carriers_W_per_m_K": {"pure": 477, "1e17 per cm³": 473, "1e18 per cm³": 445, "1e19 per cm³": 328, "1e20 per cm³": 153, "1e21 per cm³": 46.9}, "defects_per_cm3_that_lower_it_by": {"a tenth": 1.6e+18, "half": 3.1e+19}, "with_1e20_defects_per_cm3": {"fall_at_300_K_percent": 68, "added_thermal_resistivity_at_300_K_m_K_per_kW": 4.4, "conductivity_at_300_K_with_part_of_the_scattering_W_per_m_K": {"the change of mass alone": 251, "the change of the bonds alone": 180}, "other_conductivities_W_per_m_K": {"at 200 K": {"pure": 921, "with_defects": 209}, "at 400 K": {"pure": 317, "with_defects": 125}, "at 600 K": {"pure": 190, "with_defects": 93.0}, "with boundaries that limit free paths to 20 nm, at 300 K": {"pure": 37.9, "with_defects": 26.4}, "with boundaries that limit free paths to 100 nm, at 300 K": {"pure": 115, "with_defects": 50.2}, "with boundaries that limit free paths to 1000 nm, at 300 K": {"pure": 282, "with_defects": 74.9}}, "below_which_half_of_the_heat_is_carried_by_relaxation_times_at_300_K": {"frequency_THz": {"pure": 5.7}, "free_path_nm": {"pure": 470}}, "mean_scattering_rates_of_phonons_at_300_K_per_ns": {"2 THz": {"by_the_defects": 0.95, "by_their_mass_alone": 0.18, "by_their_bonds_alone": 0.58, "in_the_pure_crystal": 1.9}, "3 THz": {"by_the_defects": 13, "by_their_mass_alone": 1.1, "by_their_bonds_alone": 4.0, "in_the_pure_crystal": 9.2}, "4 THz": {"by_the_defects": 250, "by_their_mass_alone": 4.6, "by_their_bonds_alone": 24, "in_the_pure_crystal": 8.1}, "6 THz": {"by_the_defects": 180, "by_their_mass_alone": 60, "by_their_bonds_alone": 240, "in_the_pure_crystal": 25}, "8 THz": {"by_the_defects": 160, "by_their_mass_alone": 120, "by_their_bonds_alone": 160, "in_the_pure_crystal": 28}, "12 THz": {"by_their_mass_alone": 46, "in_the_pure_crystal": 100}}}, "lowest_resonance": {"frequency_THz": 3.8}, "the_guest's_neighbours": [{"to": "2 Si", "distance_Å": 2.1, "stretching_constant_eV_per_Å2": 14.9}, {"to": "1 Si", "distance_Å": 2.12, "stretching_constant_eV_per_Å2": 12.8}, {"to": "2 C", "distance_Å": 2.21, "stretching_constant_eV_per_Å2": 3.4}, {"to": "1 C", "stretching_constant_eV_per_Å2": 2.1}, {"to": "1 Si", "stretching_constant_eV_per_Å2": -2.5}], "C's_neighbours_in_the_pure_crystal": [{"to": "4 Si", "distance_Å": 1.89, "stretching_constant_eV_per_Å2": 10.0}], "principal_stiffnesses_against_moving_that_atom_alone_eV_per_Å2": {"Fe": [9.7, 21.3, 28.4], "C in the pure crystal": [25.4, 25.4, 25.4]}}, "HSE06": {"mean_conductivity_at_300_K_without_free_carriers_W_per_m_K": {"pure": 517, "1e17 per cm³": 512, "1e18 per cm³": 479, "1e19 per cm³": 346, "1e20 per cm³": 158, "1e21 per cm³": 48.3}, "defects_per_cm3_that_lower_it_by": {"a tenth": 1.5e+18, "half": 2.8e+19}, "with_1e20_defects_per_cm3": {"fall_at_300_K_percent": 70, "added_thermal_resistivity_at_300_K_m_K_per_kW": 4.4, "conductivity_at_300_K_with_part_of_the_scattering_W_per_m_K": {"the change of mass alone": 265, "the change of the bonds alone": 184}, "other_conductivities_W_per_m_K": {"at 200 K": {"pure": 986, "with_defects": 214}, "at 400 K": {"pure": 344, "with_defects": 129}, "at 600 K": {"pure": 207, "with_defects": 96.9}, "with boundaries that limit free paths to 20 nm, at 300 K": {"pure": 39.1, "with_defects": 27.1}, "with boundaries that limit free paths to 100 nm, at 300 K": {"pure": 121, "with_defects": 51.8}, "with boundaries that limit free paths to 1000 nm, at 300 K": {"pure": 305, "with_defects": 77.4}}, "below_which_half_of_the_heat_is_carried_by_relaxation_times_at_300_K": {"frequency_THz": {"pure": 5.8}, "free_path_nm": {"pure": 510}}, "mean_scattering_rates_of_phonons_at_300_K_per_ns": {"2 THz": {"by_the_defects": 0.95, "by_their_mass_alone": 0.18, "by_their_bonds_alone": 0.58, "in_the_pure_crystal": 1.9}, "3 THz": {"by_the_defects": 13, "by_their_mass_alone": 1.1, "by_their_bonds_alone": 4.0, "in_the_pure_crystal": 8.5}, "4 THz": {"by_the_defects": 250, "by_their_mass_alone": 4.6, "by_their_bonds_alone": 24, "in_the_pure_crystal": 7.4}, "6 THz": {"by_their_mass_alone": 60, "by_their_bonds_alone": 250, "in_the_pure_crystal": 22}, "8 THz": {"by_their_mass_alone": 120, "by_their_bonds_alone": 160, "in_the_pure_crystal": 28}, "12 THz": {"by_their_mass_alone": 45, "in_the_pure_crystal": 91}}}, "lowest_resonance": {"frequency_THz": 3.8}, "the_guest's_neighbours": [{"to": "2 Si", "distance_Å": 2.09, "stretching_constant_eV_per_Å2": 15.3}, {"to": "1 Si", "distance_Å": 2.12, "stretching_constant_eV_per_Å2": 12.6}, {"to": "2 C", "stretching_constant_eV_per_Å2": 3.7}, {"to": "1 C"}, {"to": "1 Si"}], "C's_neighbours_in_the_pure_crystal": [{"to": "4 Si", "distance_Å": 1.88, "stretching_constant_eV_per_Å2": 10.5}], "principal_stiffnesses_against_moving_that_atom_alone_eV_per_Å2": {"Fe": [9.4, 20.6, 28.4], "C in the pure crystal": [26.1, 26.1, 26.1]}}, "PBEsol": {"mean_conductivity_at_300_K_without_free_carriers_W_per_m_K": {"pure": 463, "1e17 per cm³": 460, "1e18 per cm³": 436, "1e19 per cm³": 314, "1e20 per cm³": 125, "1e21 per cm³": 34.3}, "defects_per_cm3_that_lower_it_by": {"a tenth": 1.9e+18, "half": 2.6e+19}, "with_1e20_defects_per_cm3": {"fall_at_300_K_percent": 73, "added_thermal_resistivity_at_300_K_m_K_per_kW": 5.9, "conductivity_at_300_K_with_part_of_the_scattering_W_per_m_K": {"the change of mass alone": 240, "the change of the bonds alone": 143}, "other_conductivities_W_per_m_K": {"at 200 K": {"pure": 892, "with_defects": 160}, "at 400 K": {"pure": 306, "with_defects": 105}, "at 600 K": {"pure": 182, "with_defects": 81.4}, "with boundaries that limit free paths to 20 nm, at 300 K": {"pure": 37.5, "with_defects": 25.1}, "with boundaries that limit free paths to 100 nm, at 300 K": {"pure": 113, "with_defects": 46.5}, "with boundaries that limit free paths to 1000 nm, at 300 K": {"pure": 279, "with_defects": 67.7}}, "below_which_half_of_the_heat_is_carried_by_relaxation_times_at_300_K": {"frequency_THz": {"pure": 5.5}, "free_path_nm": {"pure": 510}}, "mean_scattering_rates_of_phonons_at_300_K_per_ns": {"2 THz": {"by_their_mass_alone": 0.21}, "3 THz": {"by_their_mass_alone": 1.3, "in_the_pure_crystal": 8.7}, "4 THz": {"by_their_mass_alone": 5.8, "in_the_pure_crystal": 7.2}, "6 THz": {"in_the_pure_crystal": 25}, "8 THz": {"by_their_mass_alone": 94, "in_the_pure_crystal": 32}, "12 THz": {"by_their_mass_alone": 48, "in_the_pure_crystal": 100}}}, "the_guest's_neighbours": [{"to": "1 C", "distance_Å": 1.98, "stretching_constant_eV_per_Å2": 8.8}, {"to": "2 C", "distance_Å": 2.04, "stretching_constant_eV_per_Å2": 7.4}, {"to": "3 Si", "distance_Å": 2.19, "stretching_constant_eV_per_Å2": 9.5}, {"to": "2 Si", "distance_Å": 2.37, "stretching_constant_eV_per_Å2": 4.5}, {"to": "1 Si", "distance_Å": 2.39, "stretching_constant_eV_per_Å2": 2.9}, {"to": "1 Si", "distance_Å": 3.69, "stretching_constant_eV_per_Å2": 0.0}], "C's_neighbours_in_the_pure_crystal": [{"to": "4 Si", "distance_Å": 1.89, "stretching_constant_eV_per_Å2": 10.1}], "principal_stiffnesses_against_moving_that_atom_alone_eV_per_Å2": {"Fe": [10.5, 24.8, 25.5], "C in the pure crystal": [24.3, 24.3, 24.3]}}}, "structure": {"host": {"cell_in_Å": {"r²SCAN": {"a": 4.354}, "HSE06": {"a": 4.344}, "PBEsol": {"a": 4.358}}, "sites_in_r²SCAN": [["Si", "4a", 0.0, 0.0, 0.0], ["C", "4c", 0.25, 0.25, 0.25]], "starting_structure": "a measured one from the Crystallography Open Database"}, "the_guest's_place_in_r²SCAN_as_fractions_of_the_cell": [0.393, 0.082, 0.107], "nearby_atoms_in_r²SCAN_in_Å_from_the_guest_with_x_along_a_and_y_in_the_plane_of_a_and_b": [["Fe", 0.0, 0.0, 0.0], ["Si", -1.97, -0.41, -0.6], ["Si", 0.6, -0.41, 1.97], ["Si", 0.52, 1.99, -0.52], ["C", 1.55, -1.44, 0.63], ["C", -0.63, -1.44, -1.55], ["C", 1.54, 0.72, -1.54], ["Si", 0.46, -2.57, -0.46], ["Si", 2.68, -0.35, -0.46], ["Si", 0.46, -0.35, -2.68], ["Si", -1.62, 1.73, 1.62], ["C", -2.86, -1.48, 0.62], ["C", -0.62, -1.48, 2.86]]}, "notes": {"on all the methods": ["These values are for this defect alone, spread at random, with no clusters or precipitates. The higher concentrations may be far more than the crystal can dissolve.", "A charged defect comes with free carriers or with other defects that balance its charge, and their own scattering is left out, as is any heat that carriers conduct. For a shallow dopant, the free carriers can scatter more than the dopant does.", "The charge's pull on the ions is included only within the supercell. In 16 tests in r²SCAN, carrying it on to 11 Å by Coulomb's law typically raised the added resistivity by about 10% (from −4 to +21%), so it's probably a little low here, unless other charges screen that pull. The rates at the lowest frequencies typically rose by half, and at most nearly threefold, while some others fell. In 56 more tests it moved the lowest resonance by over 10% in about a tenth, and at most by a factor of two.", "Scattering by the defect's spin, or by its hopping between equivalent distortions, is left out.", "In r²SCAN the guest has moved 1.1 Å off the site of the C that it replaces, so it isn't a plain substitution, and is more like an interstitial beside a vacancy.", "Spin–orbit coupling is left out.", "In r²SCAN, the added resistivity at 1e20 per cm³ changes by 7% without the finest mesh of wavevectors, by relaxation times, and by 1.9% if the second neighbours' own force constants come from the strain alone.", "In the small supercell, one k-point leaves a force of up to 0.14 eV/Å in r²SCAN on the structure that was relaxed with several. So the defect feels its periodic images strongly there, and the other methods' differences from r²SCAN are less sure.", "The pure crystal's own force constants and scattering rates were calculated once beforehand, in 93 core-hours, which the runs below leave out.", "VASP prints its BRMIX warning once in a charged cell's first, rough run, since that starts from neutral atoms' density. That one is harmless."], "on PBEsol": ["Its highest filled level lies only 0.29 eV below the lowest empty one of that spin. The force constants are sensitive to that gap, and phonons may also scatter by exciting the electrons, which is left out.", "Relaxed with one k-point, it left r²SCAN's structure. So it was relaxed again with 4 symmetric ones, from both structures. The lower result is used, or that from r²SCAN's if they lie within 3 meV. That structure still differs from r²SCAN's."]}, "run_times": ["r²SCAN relaxation in VASP, 4 runs (64 to 216 atoms): 134 to 1,378 s each on 32 vCPUs (AMD EPYC, Intel Xeon).", "r²SCAN relaxation in VASP (64 atoms): 88 s on 16 vCPUs (Intel Xeon).", "r²SCAN force constants in VASP, 3 runs (64 atoms): 378 to 1,837 s each on 16 vCPUs (AMD EPYC).", "the change in the force constants, and the supercell's stability, 10 runs: 1 to 2 s each on 4 vCPUs (AMD EPYC, Intel Xeon).", "r²SCAN force constants in VASP, 5 runs (216 atoms): 2,179 to 4,776 s each on 32 vCPUs (AMD EPYC, Intel Xeon).", "the change in the force constants, matched between the supercells, 3 runs: 2 s each on 4 vCPUs (AMD EPYC).", "the T-matrix, and the Boltzmann equation in phono3py, 3 runs: 346 to 436 s each on 16 vCPUs (AMD EPYC).", "the scattering's phase shifts, for any resonances, 3 runs: 86 to 88 s each on 16 vCPUs (AMD EPYC).", "HSE06 relaxation in VASP (64 atoms): 1,408 s on 16 vCPUs (AMD EPYC).", "HSE06 single point, with the orbitals' phases, in VASP (64 atoms): 635 s on 16 vCPUs (AMD EPYC).", "HSE06 force constants in VASP, 2 runs (64 atoms): 5,708 to 8,341 s each on 16 vCPUs (AMD EPYC).", "PBEsol relaxation in VASP, 3 runs (64 atoms): 76 to 507 s each on 16 vCPUs (AMD EPYC).", "PBEsol force constants in VASP, 2 runs (64 atoms): 732 to 840 s each on 16 vCPUs (AMD EPYC).", "PBEsol relaxation in VASP, 2 runs (64 atoms): 337 to 361 s each on 32 vCPUs (AMD EPYC, Intel Xeon)."]}